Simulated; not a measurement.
{"film": "amorphous In–Ga–Zn oxide (In:Ga:Zn = 4:1:1)", "atoms_in_a_cell": {"In": 48, "Ga": 12, "Zn": 12, "O": 102}, "method": "Plane-wave PAW calculations in our DFT code, on periodic amorphous cells of about 72 metal atoms, which a learned potential quenched and r²SCAN relaxed. The other methods are single points there, and the nuclei are at rest. DD-PBE0 has 1/ε∞ of exact exchange, and HISS is a double range-separated hybrid. DD-RSH-CAM has Thomas and Fermi's range here, counting the d shells, which isn't fitted to ε(q) as the published method's is. In the gaps that share is 0.257 and that range 1.28 Å⁻¹, while for ε∞ DD-PBE0's share is 1.11 over r²SCAN's ε∞ of the cell. The structures are from the one k-point (¼, ¼, ¼), and the levels and masses from a 2×2×2 mesh that includes Γ. Permittivities are by perturbation theory, with the field on a shifted 2×2×2 mesh. The middle of the smooth cutoff is at 540 eV, or 510 in the hybrids and 570 in TASK, and the ageing's trials were at 330.", "film's_making": "The film is modelled by 7 cubic, periodic and stoichiometric cells of 174 atoms, with no surface and no hydrogen of their own. A learned potential cooled each from a melt, at 10 K/ps from 1,900 to 700 K, at no pressure. 1 more of this film's cells was dropped for beginning to crystallise. r²SCAN relaxed the cells to zero pressure, though a cube keeps a shear stress of about 1 GPa, and aged them: it put a vacancy (neutral, and +2) or a proton at each O, or a hydride beside each metal atom, relaxed, undid that and relaxed again, and kept any form that was over 0.04 eV lower with no O–O or metal–metal bond. A wider search can still find lower ones. A sputtered or ALD film isn't made so, and its structure may differ.", "definitions": "The gap is from the highest filled level to the lowest empty one. The former is a localised tail state, so it isn't a Tauc gap. An edge's zero is the electrostatic potential within 0.5 Å of the O nuclei, less the free atom's, as a mean. It depends on the PAW datasets, so only changes between films in one method mean anything. Those aren't band offsets, since the zero moves with O's neighbours, as a core level does. The mass is the mean of three at the conduction band's minimum, with no carriers. The ions' part is harmonic and at fixed strain, and one soft mode can raise it greatly, so a film's is its cells' median. A metal atom is bonded to each O within 2.65 Å for In, 2.4 for Ga and 2.5 for Zn. The number of atoms that a state is spread over is the inverse of the sum of their shares' squares. Bragg strength is the mean of the three largest |⟨exp(ik·r)⟩|², and crystal-like atoms are counted by Steinhardt's q₆, each for the more ordered of the cations and the anions. A cell that passed 0.35 or 25% was dropped.", "known_errors": "In one cell of InGaZnO₄, Γ alone gave gaps within 0.05 eV (1.1%) of this mesh's in r²SCAN, TASK, HSE06, PBE0, DD-RSH-CAM and G₀W₀, and finer meshes raised r²SCAN's ε∞ by 0.4%. G₀W₀'s gap there, at Γ, was 21% wider from HSE06 than from r²SCAN. Before any ageing, eight cells of InGaZnO₄ that were three times as large had mean gaps at Γ 11 ± 4% narrower in r²SCAN and 7 ± 2% in HSE06 than eight of this size (with standard errors). So the gap isn't converged in size, probably since a larger cell holds a deeper tail state. In r²SCAN those cells were 1.3 ± 0.8% denser, and their mean bonds 0.1 to 0.2% longer. For ten cells drawn at random across the films, r²SCAN in VASP (at 600 eV, with its own PAW datasets) gave gaps at Γ 1.2 to 2.7% narrower than our DFT code's, and pressures of 0.8 to 1.1 GPa, which our DFT code's stiffnesses turn into 0.8 to 1.2% more volume. With harder datasets, at 750 eV and Γ alone, one of them had −0.6 GPa.", "lab_check": "Against measured films, r²SCAN's densities of InGaZnO₄, In₂O₃ and Ga₂O₃ were 2.3% off and the peaks of six bond lengths 0.9% (root mean squares), within our bars of 5 and 2%. Ten measured gaps, of eight compositions from In:Ga:Zn 1:0:1 to Ga₂O₃, were compared with the nearest of ours. On average HSE06's were 21% too narrow, which misses our bar of 15%, r²SCAN's 56%, TASK's 25% and those of G₀W₀ on r²SCAN 6%, while HISS's were 8% too wide, DD-PBE0's 9% and DD-RSH-CAM's 34%. A measured gap is an extrapolated onset, which leaves out the tail states that set these. HSE06's changes with composition were off by 18% of the measured changes (0.14 eV), within our bar of 50%. With no bar set, for InGaZnO₄ and Ga₂O₃ the root of DD-PBE0's ε∞ was 3 to 5% under the refractive index at 620 to 980 nm, and that ε∞ with the ions' part was 1 and 10% over the static permittivity. The masses and edges weren't checked.", "cell": 7, "structure_in_r²SCAN": {"cube's_side_Å": 13.239, "positions_Å": ["In 9.051 5.240 13.144", "In 11.377 12.930 9.543", "In 3.720 7.885 1.034", "In 2.870 1.028 2.227", "In 10.727 11.617 2.262", "In 6.552 9.346 12.377", "In 7.729 4.053 3.335", "In 9.719 6.007 9.610", "In 2.489 7.976 9.708", "In 2.505 8.959 4.184", "In 9.474 10.341 9.976", "In 10.411 2.129 8.144", "In 6.359 5.954 11.486", "In 0.699 3.902 0.800", "In 12.471 9.719 5.041", "In 0.857 6.493 3.227", "In 5.583 9.194 4.301", "In 8.771 12.130 12.615", "In 7.359 7.044 1.821", "In 8.525 9.748 4.558", "In 2.028 12.537 9.531", "In 10.779 4.187 2.473", "In 13.031 0.907 1.380", "In 0.198 3.032 4.277", "In 0.538 0.930 6.807", "In 10.441 12.207 6.716", "In 10.790 1.508 4.090", "In 4.406 6.242 3.869", "In 4.612 5.196 8.626", "In 0.167 9.531 1.513", "In 7.070 8.280 8.784", "In 4.771 11.405 1.248", "In 9.914 8.620 7.037", "In 13.055 10.310 8.504", "In 2.489 10.189 12.141", "In 5.022 10.744 9.690", "In 5.255 4.479 1.099", "In 12.774 4.673 11.053", "In 7.487 3.571 8.484", "In 7.836 1.151 5.661", "In 0.252 12.412 4.138", "In 4.947 0.541 7.665", "In 9.916 4.576 6.183", "In 7.015 6.239 6.366", "In 7.753 0.227 9.327", "In 12.197 11.357 12.038", "In 10.073 8.984 13.033", "In 2.838 0.806 12.363", "Ga 3.289 0.809 5.142", "Ga 13.199 4.215 7.624", "Ga 12.257 7.937 10.536", "Ga 7.753 12.322 2.253", "Ga 12.892 1.538 11.621", "Ga 9.983 2.851 11.145", "Ga 11.233 7.147 4.451", "Ga 2.140 6.465 6.627", "Ga 5.799 1.730 2.963", "Ga 5.529 12.179 4.500", "Ga 3.178 4.813 11.284", "Ga 11.852 6.563 1.087", "Zn 1.209 6.741 12.701", "Zn 2.769 3.526 6.219", "Zn 7.209 11.056 7.175", "Zn 3.045 3.772 3.198", "Zn 12.309 7.078 7.387", "Zn 5.244 2.669 10.477", "Zn 5.368 3.420 5.669", "Zn 5.744 12.986 11.867", "Zn 8.625 1.978 1.053", "Zn 1.913 2.575 9.470", "Zn 2.617 11.191 6.255", "Zn 4.537 8.370 7.010", "O 4.179 8.232 3.084", "O 4.206 12.537 9.101", "O 3.838 9.686 5.644", "O 1.240 4.461 3.150", "O 5.731 9.741 8.025", "O 9.432 2.553 2.844", "O 4.659 4.820 12.340", "O 8.252 5.118 5.066", "O 6.157 4.422 9.970", "O 8.665 5.321 7.956", "O 11.370 1.624 10.513", "O 7.675 11.269 9.175", "O 12.098 11.683 5.595", "O 9.155 8.423 9.095", "O 5.469 11.036 11.712", "O 1.968 1.032 8.305", "O 11.277 3.635 4.577", "O 0.495 3.934 9.342", "O 6.230 1.742 8.946", "O 6.891 2.663 1.774", "O 0.491 8.707 9.745", "O 10.444 8.825 4.649", "O 1.351 1.389 10.959", "O 2.524 12.173 11.515", "O 5.843 8.121 0.616", "O 3.466 6.242 10.138", "O 8.955 7.459 0.474", "O 3.962 4.381 4.772", "O 9.135 10.572 6.456", "O 4.438 0.563 3.635", "O 4.061 2.015 6.386", "O 12.678 3.128 12.491", "O 2.232 2.078 4.071", "O 1.799 13.015 5.567", "O 7.368 8.484 3.380", "O 3.456 9.992 0.707", "O 1.590 8.305 2.327", "O 11.086 5.060 0.482", "O 1.207 12.980 2.395", "O 0.403 5.863 6.920", "O 8.796 2.694 6.814", "O 9.629 0.278 5.248", "O 5.413 7.292 5.403", "O 1.691 1.971 0.690", "O 6.694 10.804 5.232", "O 3.923 13.214 0.771", "O 8.476 5.907 11.215", "O 3.626 5.807 1.829", "O 11.181 9.296 11.206", "O 4.372 12.586 5.924", "O 0.511 10.322 12.919", "O 7.937 8.117 6.626", "O 1.242 10.456 4.810", "O 12.442 10.641 2.967", "O 11.391 3.859 7.542", "O 3.007 5.023 7.342", "O 0.417 6.023 1.123", "O 9.580 0.151 8.344", "O 11.607 0.134 2.710", "O 3.242 9.789 10.208", "O 10.299 12.019 11.101", "O 6.819 11.612 0.825", "O 4.917 10.999 3.244", "O 8.957 0.027 1.158", "O 6.171 5.482 2.877", "O 8.927 5.247 2.135", "O 11.764 8.344 0.947", "O 12.738 1.150 4.898", "O 8.905 2.471 9.664", "O 5.702 6.917 8.051", "O 6.623 2.509 4.535", "O 10.772 4.426 10.583", "O 2.693 7.888 7.628", "O 6.893 0.054 3.574", "O 6.046 4.373 7.136", "O 3.518 3.534 9.946", "O 12.722 6.666 11.761", "O 11.968 0.674 7.735", "O 0.852 3.098 6.395", "O 1.516 11.283 7.889", "O 10.636 10.973 0.320", "O 11.547 6.886 9.180", "O 12.541 0.130 12.779", "O 4.326 2.801 2.119", "O 6.339 7.987 10.783", "O 8.922 11.137 3.042", "O 7.583 0.096 11.414", "O 6.940 5.471 0.227", "O 2.559 7.974 12.421", "O 11.660 6.113 2.988", "O 12.562 2.838 2.177", "O 10.751 6.566 6.146", "O 1.572 4.816 12.165", "O 6.933 13.146 7.065", "O 4.721 1.320 11.685", "O 11.021 11.021 8.534", "O 2.377 6.852 4.803", "O 13.129 11.873 10.142", "O 8.480 10.067 11.993", "O 9.208 3.044 12.777", "O 12.994 7.753 4.535", "O 12.085 8.981 7.080"], "greatest_shear_stress_from_being_held_cubic_GPa": 1.8}, "network_in_r²SCAN": {"percent_of_atoms_by_their_number_of_bonds": {"In": {"4": 12, "5": 31, "6": 54, "7": 2}, "Ga": {"4": 75, "5": 25}, "Zn": {"3": 8, "4": 67, "5": 25}, "O": {"3": 44, "4": 56}}, "bonds'_quartiles_Å": {"In–O": [2.104, 2.154, 2.224], "Ga–O": [1.842, 1.861, 1.891], "Zn–O": [1.934, 1.99, 2.054]}, "percent_of_linked_polyhedra_that_share": {"a corner": 75, "an edge": 24, "a face": 1}, "radius_of_a_cell's_widest_void_to_the_nuclei_Å": 2.5, "Bragg_strength": 0.19, "percent_of_crystal-like_atoms": 6, "mean_Bader_charges_e": {"In": 1.94, "Ga": 1.93, "Zn": 1.31, "O": -1.29}}, "edge_states_in_HSE06": {"highest_filled": {"atoms_that_it_is_spread_over": 14, "percent_on": {"In": 3, "Ga": 0, "Zn": 12, "O": 84}}, "lowest_empty": {"atoms_that_it_is_spread_over": 159, "percent_on": {"In": 37, "Ga": 5, "Zn": 6, "O": 52}}}, "warnings_on_these_values": ["permittivities: soft_polar_mode"], "values": {"gap, in eV": {"r²SCAN": 1.05, "TASK": 1.95, "HSE06": 2.11, "HISS": 3.0, "DD-PBE0": 2.87, "DD-RSH-CAM": 3.67, "G₀W₀ on r²SCAN": 2.48}, "valence edge against a reference at the O atoms, in eV": {"r²SCAN": -10.19, "TASK": -10.69, "HSE06": -11.0, "HISS": -11.99, "DD-PBE0": -11.46, "DD-RSH-CAM": -12.29}, "conduction edge against a reference at the O atoms, in eV": {"r²SCAN": -9.15, "TASK": -8.74, "HSE06": -8.89, "HISS": -9.0, "DD-PBE0": -8.59, "DD-RSH-CAM": -8.62}, "electron's effective mass, in m₀": {"r²SCAN": 0.21, "TASK": 0.264, "HSE06": 0.235}, "optical permittivity ε∞": {"r²SCAN": 4.26, "DD-PBE0": 3.84}, "ions' part of the static permittivity": {"r²SCAN": 9.7}, "density, in g/cm³": {"r²SCAN": 6.27}, "mean In–O bond, in Å": {"r²SCAN": 2.179}, "mean Ga–O bond, in Å": {"r²SCAN": 1.881}, "mean Zn–O bond, in Å": {"r²SCAN": 2.001}, "mean number of bonds of In": {"r²SCAN": 5.46}, "mean number of bonds of Ga": {"r²SCAN": 4.25}, "mean number of bonds of Zn": {"r²SCAN": 4.17}, "mean number of bonds of O": {"r²SCAN": 3.56}}, "ageing_in_r²SCAN": {"trials": 516, "of_which_lowered_the_cell": 4, "lower_forms_taken": 2, "each_cell's_fall_in_energy_eV": [0.24], "like_trials_afterwards_at_random_sites": 24, "falls_of_over_0.04_eV_in_those": []}, "note_on_the_runs": "A run of the ageing, or of its test, holds dozens to hundreds of relaxations, of which only the longest gives the steps and atoms below. A figure in a warning there is one run's.", "run_times": ["anneals by molecular dynamics, and relaxations with a learned potential, and not DFT, 7 runs (174 atoms): 132 to 1,214 s each on one shared H100.", "r²SCAN relaxation of the atoms and the volume, in our DFT code, 2 runs (174 atoms): 12 to 15 s each on one H200.", "r²SCAN relaxations that age the cell, in our DFT code, 2 runs (175 atoms): 707 to 1,213 s each on one H200.", "permittivities by perturbation theory, in r²SCAN and then DD-PBE0, in our DFT code (174 atoms): 187 s on one H200.", "single points in r²SCAN, TASK, HSE06, HISS, DD-PBE0, DD-RSH-CAM, with the search for lower states, in our DFT code (174 atoms): 215 s on one H200.", "G₀W₀ on r²SCAN, in our DFT code (174 atoms): 46 s on one H200.", "effective masses by perturbation theory, in r²SCAN, TASK and HSE06, in our DFT code (174 atoms): 22 s on one H200.", "r²SCAN relaxations that test the cell's ageing, in our DFT code (173 atoms): 108 s on one H200."]}